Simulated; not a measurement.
{"molecule": "NbCl5(SMe2)", "what": "The cross section and rate for the ionisation of pentachloro(dimethyl sulfide)niobium by electrons, with its polarisability, in the gas", "formula": "C2H6Cl5NbS", "ligands": {"SMe2": "dimethyl sulfide"}, "about": "Each species is calculated as one molecule in vacuum, in its lowest form found. Molecules are chosen to fill series, and some have never been made.", "series": ["The ions of MCl5(SMe2), in the gas", "The ions of NbCl5L (L neutral), in the gas"], "method": {"structure": "The lowest form found of the neutral, a singlet, from starts that the learned potential OrbMol-v2 proposed. It was relaxed in ωB97X-D3(BJ), in PySCF.", "cross_section": "The binary-encounter-Bethe (BEB) model of Kim and Rudd (Phys. Rev. A 50, 3954), a formula with no fitted constant, on the binding and kinetic energies of Hartree–Fock orbitals from PySCF 2.15.1. Those are in def2-TZVP. The level with the largest share (95%) of the orbital that ωB97X-D3(BJ)'s ion lacks is moved to ωB97M-V's vertical ionisation energy, as is any that lies above that, and the others keep Hartree–Fock's energies, which are often too deep. The rates depend strongly on those levels, so they're rougher than the peak. It's the total over all the ions that a collision gives, but leaves out excitation followed by autoionisation. Orbitals of like energies are listed together. Atoms beyond Ne have that basis uncontracted, and SBKJC core potentials, after Huo and Kim (Chem. Phys. Lett. 319, 576). Ionisation from those cores is left out.", "on_G₀W₀'s_levels": "The same sum, on ωB97X-D3(BJ)'s orbitals in that basis, with their binding energies from PySCF's G₀W₀ (density-fitted, by analytic continuation), and with no level moved. Each estimates a band of the photoelectron spectrum, without spin–orbit coupling, though beyond about 20 eV a real band often breaks up into satellites. Levels that DFT puts deeper than 40 eV only keep DFT's energies, and are marked so. A level's make-up is Löwdin's, in the free atoms' orbitals.", "dipole_and_polarisability": "ωB97M-V without its VV10 term, in PySCF, with all electrons in x2c-TZVPPall and diffuse functions. The polarisability is the electronic part alone, from the dipole in small static fields."}, "checks_against_measurements": ["On 1 measured peak cross section of a transition metal's compound, BEB on Hartree–Fock's levels is off by 0.30 Å² (2.0%), but that is too few to judge. BEB on G₀W₀'s levels is off by 9.7%.", "The rates, and the cross sections away from the peak, aren't checked.", "On 23 measured first photoelectron bands of transition metals' compounds (mostly closed shells), G₀W₀ is off by a mean of 0.25 eV (2.6%) and at most 0.7 eV, which passes the limit of 5% that was set beforehand. Their deeper levels aren't checked.", "On 16 measured polarisabilities (of hydrides, halides, three metallocenes and OsO4), ωB97M-V is off by a mean of 0.31 Å³ (3.6%), which passes the limit of 6% that was set beforehand, as do its trends. It had no case like this one, so this counts as unchecked."], "vertical_ionisation_energy_eV": {"ωB97M-V": 9.92, "PBE0-D3(BJ)": 9.67, "r²SCAN-D4": 9.44, "B2GP-PLYP-D3(BJ)": 9.85}, "Hartree–Fock_orbitals_[binding_eV,kinetic_eV,electrons]": [[11.0, 23.9, 2, "moved to the ionisation energy"], [11.6, 26.1, 2], [12.3, 25.2, 10], [12.7, 24.1, 2], [13.8, 25.1, 4], [14.3, 23.1, 4], [14.7, 23.4, 4], [14.9, 26.0, 2], [15.5, 26.6, 6], [16.4, 26.6, 2], [16.8, 25.5, 2], [17.7, 23.1, 4], [23.3, 25.5, 2], [26.9, 34.1, 2], [29.2, 16.1, 6], [29.8, 16.3, 4], [30.7, 19.5, 2], [50.8, 45.9, 6], [80.6, 31.4, 2], [307.1, 435.9, 4]], "BEB_cross_section_Å²": {"10 eV": 0.0119, "12 eV": 0.379, "15 eV": 2.89, "20 eV": 9.5, "30 eV": 18.6, "50 eV": 26.0, "70 eV": 27.5, "100 eV": 26.6, "200 eV": 20.8, "500 eV": 12.0, "1000 eV": 7.24}, "its_peak": {"eV": 72, "Å²": 27.5}, "BEB_rate_coefficient_for_Maxwellian_electrons_m³_per_s": {"kT = 2 eV": {"value": 4.3e-16, "with_the_methods'_highest_and_lowest_ionisation_energies": [4.3e-16, 4.9e-16]}, "kT = 3 eV": {"value": 4.3e-15, "with_the_methods'_highest_and_lowest_ionisation_energies": [4.3e-15, 4.5e-15]}, "kT = 5 eV": {"value": 3.2e-14, "with_the_methods'_highest_and_lowest_ionisation_energies": [3.2e-14, 3.3e-14]}, "kT = 10 eV": {"value": 1.8e-13, "with_the_methods'_highest_and_lowest_ionisation_energies": [1.8e-13, 1.9e-13]}}, "on_G₀W₀'s_levels": {"G₀W₀_levels_[binding_eV,kinetic_eV,electrons,make-up]": [[10.2, 24.3, 2, "64% S 3p, 23% Cl 3p"], [10.6, 26.4, 2, "100% Cl 3p"], [11.2, 25.4, 10, "96% Cl 3p"], [11.7, 24.5, 2, "65% Cl 3p"], [12.5, 25.2, 4, "89% Cl 3p"], [13.0, 24.1, 4, "66% Cl 3p"], [13.2, 23.9, 2, "67% Cl 3p, 21% Nb 4d"], [13.5, 24.3, 2, "52% Cl 3p"], [13.7, 27.6, 2, "39% C 2p, 22% Cl 3p"], [13.9, 27.2, 6, "66% Cl 3p"], [15.2, 26.7, 2, "57% C 2p, 33% H 1s"], [15.6, 25.7, 2, "51% C 2p, 23% H 1s"], [16.3, 23.1, 4, "52% C 2p, 26% H 1s"], [20.7, 26.7, 2, "29% S 3s, 24% H 1s"], [23.6, 35.0, 2, "52% C 2s, 34% H 1s"], [24.4, 16.2, 6, "92% Cl 3s"], [24.9, 15.9, 4, "82% Cl 3s"], [26.1, 20.0, 2, "35% S 3s, 27% C 2s"], [45.1, 45.6, 6, "98% Nb 4p", "DFT's"], [70.5, 31.4, 2, "97% Nb 4s", "DFT's"], [281.0, 435.5, 4, "99% C 1s", "DFT's"]], "BEB_cross_section_Å²": {"12 eV": 0.932, "15 eV": 5.08, "20 eV": 13.0, "30 eV": 23.4, "50 eV": 31.2, "70 eV": 32.3, "100 eV": 30.9, "200 eV": 23.8, "500 eV": 13.6, "1000 eV": 8.14}, "its_peak": {"eV": 68, "Å²": 32.4}, "BEB_rate_coefficient_for_Maxwellian_electrons_m³_per_s": {"kT = 2 eV": 7.2e-16, "kT = 3 eV": 6.5e-15, "kT = 5 eV": 4.5e-14, "kT = 10 eV": 2.3e-13}, "agreement": "Its first level, at 10.19 eV, is 3% above ωB97M-V's vertical ionisation energy without its spin–orbit shift. Its peak is 18% above that on Hartree–Fock's levels, and its rate at kT = 3 eV is 53% above theirs."}, "in_ωB97M-V": {"dipole_moment_D": 4.46, "mean_polarisability_Å³": 25.1}, "atoms_in_ωB97X-D3(BJ)_Å": "Nb 0.000 0.000 0.000; Cl 2.077 -0.829 -0.599; Cl -0.908 -2.120 -0.325; Cl -2.137 0.890 -0.028; Cl 0.235 -0.168 2.234; Cl 0.827 2.128 -0.300; C -2.015 -0.269 -3.065; S -0.309 0.131 -2.684; C 0.492 -1.304 -3.401; H -2.324 -1.179 -2.533; H -2.636 0.576 -2.749; H -2.102 -0.404 -4.152; H 0.189 -2.217 -2.870; H 1.575 -1.163 -3.312; H 0.214 -1.359 -4.462", "run_times": ["ωB97X-D3(BJ) relaxations of a neutral species, with its vibrations, and its single points in four functionals and with spin–orbit coupling, and its ions at that structure, its Hartree–Fock orbitals and its dipole in small fields, in PySCF (15 atoms): 1,526 s on 16 vCPUs (AMD EPYC).", "ωB97X-D3(BJ) single points of a neutral and its cation, with the neutral's Hartree–Fock orbitals and G0W0 levels, in PySCF (15 atoms): 298 s on 16 vCPUs (Intel Xeon)."]}